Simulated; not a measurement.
{"formula": "Sc3Ni8Pd", "space_group": "R3m", "property": "magnetocrystalline anisotropy and orbital moments", "method": {"name": "r²SCAN with spin–orbit coupling, in the projected form, by second variation, summed by tetrahedra, without the spins' canting", "program": "dft", "known_error": "On 20 ferromagnetic metals in our tests, given their measured structures and orders, it had the measured easy direction for 16 and the anisotropy constant within a factor of two for 10, but another order can reverse its sign. r²SCAN has no unique form for spins that can tilt. On 60 random magnets with small cells, in the DFT code but with smearing, older PAW data and coarser k-meshes, the spin–orbit part in its multicollinear form, which we trust less, differed from the projected form's by a median of 21%, and had the other sign for 6."}, "notes": ["The anisotropy is for 0 K, and includes the dipolar energy. We haven't tested the orbital moments against measurements.", "An element's sites are numbered as they come in the structure."], "caution": "Some of these results are doubtful; see the notes after them.", "values": {"anisotropy_constant_MJ_per_m3": -0.028, "anisotropy_energy_meV_per_magnetic_atom": -0.0034, "easy_plane_at_right_angles_to": "c", "direction_is_clear_of_the_k_point_error": false, "spin_magnetisation_T": 0.13, "orbital_moments_μB": {"spins along c": {"Sc1": -0.002, "Sc2": -0.003, "Sc3": -0.002, "Ni1": 0.022, "Ni2": 0.02, "Ni3": 0.018, "Ni4": 0.019, "Pd": 0.005}, "spins along a": {"Sc1": -0.002, "Sc2": -0.003, "Sc3": -0.003, "Ni1": 0.029, "Ni2": 0.019, "Ni3": 0.02, "Ni4": 0.019, "Pd": 0.007}}}, "structure": {"cell": {"a": 4.794, "c": 23.559}, "sites": [["Sc", "3a", 0, 0, 0], ["Sc", "3a", 0, 0, 0.131], ["Sc", "3a", 0, 0, 0.5167], ["Ni", "3a", 0, 0, 0.3198], ["Ni", "3a", 0, 0, 0.8195], ["Ni", "9b", 0.1667, 0.8333, 0.4033], ["Ni", "9b", 0.1684, 0.8316, 0.9023], ["Pd", "3a", 0, 0, 0.6358]], "relaxed_in": "r²SCAN", "starting_structure": "a calculated one from the Alexandria database"}, "ground_state": {"method": "r²SCAN", "program": "dft", "energy_above_hull_meV_per_atom": 1, "magnetic_order": "ferromagnetic", "kind_of_order_is_decided_in_this_method": false}, "notes_on_the_results": {"notes": ["Spin–orbit coupling is added to the collinear state by second variation. In r²SCAN the spin moments within atomic spheres are Sc1 −0.07, Sc2 −0.08, Sc3 −0.07, Ni1 0.31, Ni2 0.30, Ni3 0.27, Ni4 0.28, Pd 0.04 μB.", "The spins come out lying in the plane at right angles to c. Along c they cost 0.0034 meV per magnetic atom more, so K = −0.0276 MJ/m³, to within about 0.0169 from the k-points and how they are summed. K is too near its error, so which direction is easier isn't settled.", "In meV per magnetic atom, the energy along a less that along c is made of −0.0072 from spin–orbit coupling in second variation with smearing, +0.0038 from removing the smearing and +0.0001 from the dipolar fields between the atoms (without a sample's shape). Half the change in each element's spin–orbit energy is Sc +0.0002, Ni −0.0069, Pd −0.0003. That splits what two elements cause together equally between them, and would add up to the first part if second order were exact. The shares leave out what removing the smearing adds, so they are at best a rough guide to which element causes the anisotropy.", "Orbital moments are means over a site's atoms, projected on orthogonalised (Löwdin) atomic orbitals, in second variation, and positive where parallel to the atom's spin.", "The anisotropy field 2|K|/M would be 0.55 T, but no field, magnetic hardness or energy product is given as a value, since K's sign isn't settled.", "The dipolar part is summed over the spin density of the run without spin–orbit coupling. It leaves out each atom's field on itself, taking an atom to be all the points that lie nearest to it.", "In its projected form, r²SCAN sees the spin density only along the direction that is being tested, so a tilt of the spins away from that direction has no exchange field. Symmetry lets the spins cant when they lie along some of these directions. The projected form leaves out the energy of that canting, which can exceed the whole anisotropy, and reverse its sign.", "The finest k-mesh has 6,912 points. The directions' energies are summed on it by tetrahedra, which have no smearing but converge more slowly with the k-mesh. The density, the spin and orbital moments and the elements' shares have a Gaussian smearing of 0.1 eV. The PAW data and the cutoff, of 528 eV, are the defaults of the DFT code.", "The remaining notes are on the crystal's structure and ground state.", "The magnetic order is undecided, since the lowest states are too close to rank with confidence. DFT often gives a metal weak moments that the real one lacks, so this one's may not be real."]}, "run_times": {"this_property": ["r²SCAN single point (12 atoms, 256 k-points, spin-polarised): 27 s on 8 vCPUs (Intel Xeon).", "NumPy and SciPy, dipolar sum over the spin density: 5 s on 8 vCPUs (Intel Xeon).", "r²SCAN single point with force-theorem magnetic anisotropy, continued from the converged state, 2 runs (12 atoms, 256 k-points, spin-polarised): 3.6 min (2,048-point k-mesh for the non-self-consistent bands) and 8.8 min (6,912-point k-mesh for the non-self-consistent bands) on 8 vCPUs (Intel Xeon).", "Together these used 1.7 vCPU-hours."]}}